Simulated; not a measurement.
{"formula": "KGe2Cl6", "space_group": "C2/m", "property": "optical response and colour of a metal", "method": {"name": "r²SCAN+rVV10", "program": "dft", "known_error": "In our tests on 21 metals, its reflectance near 633 nm missed the measured one by 4 percentage points in the median, but by 19 to 28 in copper, TiN and AuAl₂, and in an earlier test by 38 in VN."}, "notes": ["The spectrum is that of independent particles, without local fields or spin–orbit coupling. The free electrons' damping isn't calculated, but taken as 0.1 eV. The transitions between bands are smeared by 0.1 eV, and their lifetimes, which would smooth peaks and dips, are left out.", "The lowest plasmon is taken as the first energy at which ε₁ rises through zero with an ε₂ under 2, or under 5 if that zero is sharp. The strongest peak of energy loss can lie far higher."], "caution": "Some of these results are doubtful; see the notes after them.", "values": {"unscreened_plasma_energy_of_free_electrons_eV": 3.04, "least_unscreened_plasma_energy_over_polarisations_eV": 0.06, "polarisation_of_plasmon_and_onset": "in the direction in which the crystal conducts best", "lowest_plasmon_eV": 2.85, "interband_onset_eV": 4.4, "width_of_clear_window_above_plasmon_eV": 1.56, "reflectance_percent": {"450 nm": 17, "550 nm": 37, "633 nm": 38, "650 nm": 38}, "permittivity_at_633_nm": {"ε1": 1.1, "ε2": 0.12}, "interband_ε2": {"0.5 eV": 0.0, "0.75 eV": 0.0, "1 eV": 0.0, "1.25 eV": 0.0, "1.5 eV": 0.0, "2 eV": 0.0, "3 eV": 0.33, "5 eV": 1.3}, "colour_CIELAB": {"L*": 66, "a*": -7, "b*": 27, "C*": 27}, "sunlight_absorbed_by_an_opaque_piece_percent": 66, "daylight_through_a_10_nm_film_percent": 88, "width_of_hyperbolic_range_eV": 2.34, "absorption_of_a_small_sphere_in_water_um2_per_um3": {"400 to 700 nm": 24, "700 to 1350 nm": 1.4}, "mean_interband_ε2_from_800_to_2500_nm": 0.0}, "structure": {"cell": {"a": 12.273, "b": 4.841, "c": 9.749, "beta": 117.99}, "sites": [["K", "2a", 0, 0, 0], ["Ge", "4i", 0.1888, 0, 0.6707], ["Cl", "4i", 0.0128, 0, 0.6898], ["Cl", "4i", 0.2976, 0, 0.3739], ["Cl", "4i", 0.324, 0, 0.9302]], "relaxed_in": "r²SCAN+rVV10", "starting_structure": "a calculated one from the Alexandria database"}, "ground_state": {"method": "r²SCAN+rVV10", "program": "dft", "energy_above_hull_meV_per_atom": 98, "magnetic_order": "none"}, "notes_on_the_results": {"notes": ["A reflectance is a flat surface's at normal incidence, and the colour is that of its mirror reflection in daylight. They and ε are means over polarisations. The film is free-standing, and the sunlight is AM1.5G. The sphere is far smaller than the wavelength, and a value for a range is a mean over photon energy.", "The crystal is so anisotropic that the film is calculated from the whole tensor of ε, and not from its mean. The film's value is the daylight that passes through flat grains which are much wider than the wavelength, averaged over all their orientations, for unpolarised light that falls face on. A single crystal 10 nm thick would pass 66 to 97%, depending on its orientation. A film whose grains are far smaller than its thickness would pass 83%, by Bruggeman's effective medium. We haven't tested either model of the grains against a measured film, and grains of a size between them can give a value outside both.", "The free electrons' plasma energy is 3.04 eV (5.3 along b, 0.1 nearly perpendicular to the bc plane and 0.1 at 3° from c). The plasmon is given for light polarised in the direction in which the crystal conducts best. With the transitions between bands, the lowest plasmon lies at 2.85 eV, where that polarisation's ε₁ rises through zero and ε₂, with the free electrons' part, is 0.52.", "Up to 8 eV, the mean ε₂ of the transitions between bands has a local peak of 3.6 at 7.2 eV. For light polarised in the direction in which the crystal conducts best, the ε₂ of the transitions between bands first reaches 1 at 4.40 eV. It stays under 1 from the plasmon up to 4.40 eV, which is a clear window of 1.56 eV.", "At 633 nm, by axis, ε is −4.0 + 0.37i along b, 3.5 + 0.00i at 25° from c and 3.8 + 0.00i at 53° from a. Depending on the polarisation, the reflectance runs from 9 to 93%, a contrast of 84 points.", "Between 0.5 and 5 eV, a small sphere of it in water absorbs with its most prominent peak at 2.02 eV, where its cross-section for each volume is 215 μm² per μm³ and ε is −3.5 + 0.33i for the polarisation that absorbs most. The sphere's plasmon needs ε₁ near −3.5 and a small ε₂.", "From 0.3 eV, the lowest energy that is looked at, to 2.64 eV the crystal is hyperbolic: ε₁ is negative for one polarisation and positive for another, and in both larger in size than ε₂. The loss matters least at 1.68 eV, where ε is −6.6 + 0.58i along b and 3.7 + 0.00i at 52° from a. Its upper end is set by the negative ε₁, and just beyond it ε is −0.43 + 0.44i along b.", "Local fields would change ε most for light polarised perpendicular to its layers. Its free electrons move almost only along one direction. Such a metal often opens a gap by a Peierls distortion, which needs a larger cell or less symmetry than the relaxation allows.", "The remaining notes are on the crystal's structure and ground state.", "In our runs, under 1% of the halogen-rich crystals that began from a measured structure were metals without moments. So the real crystal may distort, split its valences or take moments, and have a gap, though HSE06 seldom opened one in such a metal's own structure."]}, "run_times": {"this_property": ["r²SCAN+rVV10 single point with independent-particle optics (9 atoms, 240 k-points, 110 bands, k·p interpolation between the k-points): 34 s on 16 vCPUs (Intel Xeon)."]}}